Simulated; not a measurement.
{"formula": "RuRh5", "space_group": "P4/mmm", "property": "relaxed structure and formation energy", "method": {"name": "r²SCAN", "program": "dft", "known_error": "On alloys and other crystals with few anions or none in our tests, it missed measured formation enthalpies by 0.05 eV per atom and volumes by 1.5% on average. Its competing phases and elements may have used any of our builds. Put on one zero, their energies agreed within 0.13 meV per atom in nine of ten, but about one magnetic run in fifty ended in another state."}, "notes": ["A learned potential took the relaxation's first steps, and DFT finished it. No distortion of lower symmetry was looked for, except any that an order of spins or orbitals brings, so the crystal may be unstable against one.", "The hull is built from a list of measured and predicted phases of these elements, in the same method. Most of those were relaxed by a learned potential and then loosely by DFT, which in a few left the potential's cell as it was.", "In our tests the cohesive energies of 22 transition metals missed by 0.4 eV per atom on average, and a compound carries its elements' errors in proportion.", "The states at the Fermi level are averaged over about 0.1 eV.", "A label such as Rh1 counts that element's sites, in the structure's order.", "The formation energy is relative to hcp Ru and fcc Rh."], "caution": "Some of these results are doubtful; see the notes after them.", "structure": {"cell": {"a": 2.681, "c": 11.417}, "sites": [["Ru", "1a", 0, 0, 0], ["Rh", "1d", 0.5, 0.5, 0.5], ["Rh", "2g", 0, 0, 0.3344], ["Rh", "2h", 0.5, 0.5, 0.1636]], "relaxed_in": "r²SCAN", "before_relaxation": {"source": "a calculated one from the Alexandria database", "space_group": "P4/mmm", "cell": {"a": 2.713, "c": 11.515}, "sites": [["Ru", "1a", 0, 0, 0], ["Rh", "1d", 0.5, 0.5, 0.5], ["Rh", "2g", 0, 0, 0.3345], ["Rh", "2h", 0.5, 0.5, 0.1633]]}}, "values": {"formation_energy_eV_per_atom": 0.006, "energy_above_hull_meV_per_atom": 10, "cohesive_energy_eV_per_atom": 5.58, "band_gap_eV": 0.0, "states_at_fermi_level_per_eV_per_atom": 1.14, "unenhanced_sommerfeld_coefficient_mJ_per_K2_per_mol_of_atoms": 2.69, "density_g_per_cm3": 12.45, "volume_Å3_per_atom": 13.68, "magnetic_order": "none", "dimensions_of_bonding": 3, "is_polar": false, "nearest_neighbours_Å": {"Ru–Rh": 2.66, "Rh–Rh": 2.68}, "neighbours": {"Ru": "8 Rh at 2.66 Å and 4 Ru at 2.68 Å [cuboctahedron]", "Rh1": "12 Rh at 2.68 Å [cuboctahedron]", "Rh2": "12 Rh (8 at 2.68 and 4 at 2.72 Å) [cuboctahedron]", "Rh3": "4 Ru at 2.66 Å and 8 Rh (4 at 2.68 and 4 at 2.72 Å) [cuboctahedron]"}, "lowest_mixture_of_other_formulas": [{"formula": "RuRh8", "space_group": "I4/mmm", "share_of_atoms": 0.857, "formation_energy_eV_per_atom": -0.002, "structure_is_from": "Alexandria"}, {"formula": "RuRh", "space_group": "P-3m1", "share_of_atoms": 0.143, "formation_energy_eV_per_atom": -0.008, "structure_is_from": "Alexandria"}], "energy_above_that_mixture_meV_per_atom": 10}, "notes_on_the_results": {"notes": ["Another structure of this formula, one from Alexandria in space group Cmmm, lies 4 meV per atom above the crystal, which counts as a tie, and has nearly the same volume.", "No lower state came from starting with parallel or opposed spins."]}, "run_times": {"relaxation_and_ground_state": ["The learned potential PET-MAD, first guess at the structure, which DFT may not use (6 atoms): 13 s on 4 vCPUs (AMD EPYC).", "r²SCAN single point, 21 runs: from 7 s (6 atoms, 400 k-points, light settings) to 41 s (12 atoms, 200 k-points, spin-polarised, light settings) on 4 vCPUs, summing to 6.7 min.", "r²SCAN relaxation (6 atoms, 484 k-points, 4 steps): 12 s on 4 vCPUs (AMD EPYC).", "r²SCAN relaxation (6 atoms, 972 k-points, 4 steps): 5 s on 16 vCPUs (AMD EPYC).", "r²SCAN single point with band energies (6 atoms, 576 k-points, bands at 241 k-points): 28 s on 4 vCPUs (Intel Xeon).", "Together these used 32 vCPU-minutes."]}}